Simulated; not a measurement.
{"formula": "Sr3AlP3", "space_group": "Cmce", "property": "dielectric response", "method": {"name": "r²SCAN perturbation theory for the field, and r²SCAN+rVV10 finite displacements for the vibrations, at 0 K", "program": "dft", "known_error": "In our tests against measurements, in r²SCAN, electronic permittivities of main-group and closed-shell compounds were typically 4% too high (65 crystals), and static ones under 20 were 4% off (85, mostly measured at room temperature)."}, "notes": ["In our tests on crystals that have gaps under 1.5 eV and no Pb or Bi, the electronic permittivity was up to 40% off.", "The indices and the reflectance, at normal incidence, hold well below the gap and above the vibrations, and the polarisability is by Clausius and Mossotti's relation. A single permittivity is a mean over directions, and the single index and the reflectance follow from the mean electronic permittivity. The principal indices are listed lowest first, and the birefringence is their spread.", "Tensors have x along a and y in the plane of a and b, and a Born tensor is that of the atom at its site's listed position, with a row for each direction of the field. An element's sites are numbered in the structure's order.", "The listed frequencies are harmonic, at Γ and transverse, with each degenerate set given once. Stability away from Γ wasn't calculated.", "The remaining notes are on the crystal's structure and ground state.", "The gap in r²SCAN+rVV10 is typically 20 to 30% too narrow, by our tests."], "caution": "Some of these results are doubtful; see the notes after them.", "values": {"static_permittivity": 15.4, "electronic_permittivity": 7.11, "ionic_permittivity": 8.32, "refractive_index": 2.67, "principal_refractive_indices": [2.619, 2.659, 2.722], "birefringence": 0.103, "reflectance_below_the_gap": 0.207, "electronic_polarisability_Å3_per_formula_unit": 29.7, "static_permittivity_tensor": [[16.2, 0, 0], [0, 15.7, 0], [0, 0, 14.4]], "electronic_permittivity_tensor": [[7.41, 0, 0], [0, 6.86, 0], [0, 0, 7.07]], "born_charges_e": [{"site": "Sr1", "mean": 2.26, "tensor": [[2.04, 0, 0], [0, 2.33, -0.45], [0, -0.14, 2.42]]}, {"site": "Sr2", "mean": 2.45, "tensor": [[2.57, -0.03, 0.04], [-0.37, 2.41, 0.36], [-0.03, 0.06, 2.36]]}, {"site": "Al", "mean": 2.05, "tensor": [[2.56, 0, 0], [0, 1.75, -0.36], [0, -0.48, 1.83]]}, {"site": "P1", "mean": -2.87, "tensor": [[-3.12, 0, 0], [0, -2.87, 0.55], [0, 0.58, -2.62]]}, {"site": "P2", "mean": -3.17, "tensor": [[-3.31, -0.29, -0.48], [-0.28, -3.01, -0.33], [-0.48, -0.33, -3.18]]}], "infrared_active_frequencies_cm-1": [56, 77, 80, 92, 94, 100, 103, 114, 116, 122, 132, 155, 161, 171, 177, 178, 180, 182, 192, 209, 214, 219, 246, 257, 313, 371, 373, 394, 405, 419], "permittivity_that_each_adds": [0.1, 0.01, 0.08, 0.1, 0.04, 0.27, 0.0, 0.05, 0.0, 0.03, 0.51, 1.09, 2.24, 0.8, 0.1, 0.12, 0.01, 0.93, 0.15, 0.08, 0.0, 0.54, 0.01, 0.0, 0.05, 0.45, 0.26, 0.2, 0.08, 0.02], "other_optical_frequencies_cm-1": [55, 56, 67, 78, 79, 88, 92, 95, 97, 97, 100, 104, 106, 113, 114, 115, 121, 122, 128, 134, 137, 137, 159, 162, 166, 167, 170, 178, 183, 188, 200, 210, 217, 218, 219, 219, 222, 223, 232, 239, 251, 317, 336, 337, 340, 344, 361, 371, 373, 400, 412], "highest_polar_longitudinal_frequency_cm-1": 425}, "structure": {"cell": {"a": 18.642, "b": 6.435, "c": 12.372}, "sites": [["Sr", "8f", 0, 0.1688, 0.1529], ["Sr", "16g", 0.1772, 0.1848, 0.8684], ["Al", "8d", 0.4159, 0, 0], ["P", "8f", 0, 0.2075, 0.4003], ["P", "16g", 0.1576, 0.2004, 0.6189]], "relaxed_in": "r²SCAN+rVV10", "starting_structure": "a calculated one from the Alexandria database"}, "ground_state": {"method": "r²SCAN+rVV10", "program": "dft", "energy_above_hull_meV_per_atom": 0, "magnetic_order": "none"}, "notes_on_the_results": {"notes": ["The least direct gap is only 1.40 eV in r²SCAN+rVV10, whose gaps are usually too narrow, so the electronic permittivity and the figures that grow with it may be too large. In our tests r²SCAN's ε∞ was 7% above measurement in GaAs, but 29% in Cu₂O, whose band edge has d states.", "Of the 8.32 that the ions add to the mean permittivity, 2.24 comes from the vibration at 161 cm⁻¹ (kinetic energy 65% P and 29% Sr), 1.09 from that at 155 cm⁻¹ (44% P, 39% Sr and 17% Al) and 0.93 from that at 182 cm⁻¹ (67% P and 30% Sr). The lowest vibration that adds 0.1 or more is at 57 cm⁻¹ (65% Sr and 27% P), and adds 0.10. The polar vibrations' mean frequency, weighted by what each adds and taken over inverse squares, is 155 cm⁻¹.", "The lowest optical vibration's kinetic energy is 72% Sr and 23% P, and the highest one's 58% Al and 41% P.", "The structure's symmetry forbids piezoelectricity.", "The remaining notes are on the crystal's structure and ground state.", "Learned potentials relaxed some other structures of this formula and put them higher, and DFT didn't calculate them, so one may still be lower."]}, "run_times": {"this_property": ["r²SCAN+rVV10 finite-difference Γ-point phonons with their ground state (28 atoms, 45 k-points): 12 min on 16 vCPUs (Intel Xeon).", "r²SCAN DFPT permittivity and Born charges with their ground state (28 atoms, 45 k-points, further k-points of its own for the field's response): 1.9 min on 16 vCPUs (AMD EPYC).", "Together these used 3.7 vCPU-hours."]}}